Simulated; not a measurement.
{"formula": "BaOsO3", "space_group": "Pm-3m", "property": "a calculation that gave no result", "of": {"calculation": "a slab", "settings": {"faces": 3, "most_electrons": 2100, "hybrid_electrons": 1200, "states": true, "thickness": 12, "hybrid": false}, "face": "(1 1 0)"}, "method": {"name": "a slab, for the crystal as relaxed in r²SCAN", "program": "dft"}, "notes": ["The remaining notes are on the crystal's structure and ground state.", "A real form can lie above another if it is made at high pressure or temperature. DFT can also misrank two forms, as r²SCAN puts rutile above anatase, and hcp Co above bcc.", "Without a U, r²SCAN can turn an insulating oxide or halide with moments into a metal.", "The magnetic orders were compared without spin–orbit coupling, which is strong on Os, and can change which is lowest.", "r²SCAN can give a metal moments that are too large, or that the real one lacks, and can choose the wrong order."], "caution": "The crystal's structure or ground state is in some doubt; see the notes after the results.", "structure": {"cell": {"a": 4.027}, "sites": [["Ba", "1a", 0, 0, 0], ["Os", "1b", 0.5, 0.5, 0.5], ["O", "3c", 0, 0.5, 0.5]], "relaxed_in": "r²SCAN", "starting_structure": "a calculated one from the Materials Project"}, "ground_state": {"method": "r²SCAN", "program": "dft", "energy_above_hull_meV_per_atom": 96, "magnetic_order": "antiferromagnetic"}, "notes_on_the_results": {"notes": ["The slab of (1 1 0) gave no values. A run needed more time or memory than it was given.", "The remaining notes are on the crystal's structure and ground state.", "Another structure of this formula, one built by analogy with a form of BaRuO₃, in space group P6_3/mmc, lies 46 meV per atom below the crystal.", "In its magnetic order, a distortion strains the crystal by up to 1.2%, which is averaged out in the structure that is given.", "Spin–orbit coupling takes the ground state's density of states at the Fermi level from 0.20 to 0.41 per eV per atom.", "By the formula's charges, its Os has four 5d electrons, and in an octahedron spin–orbit coupling usually leaves such an ion with no moment (J = 0). So the real crystal may well have no moments on Os, and no order of them. In our tests K₂OsBr₆ and Ba₂YIrO₆ kept their moments even with the coupling, though both are really non-magnetic (Warzanowski et al., doi:10.1103/PhysRevB.108.125120, 2023; and Hammerath et al., arXiv:1707.06027, 2017)."]}, "run_times": {"this_calculation": ["The learned potential PET-OMat, first guess at the structure, which DFT may not use (20 atoms): 12 s on 4 vCPUs (AMD EPYC).", "The learned potential PET-OMat, screening and relaxations of candidate slabs, 5 runs: from 8 s (at most 96 atoms) to 3.0 min (at most 159 atoms, 1 face) on 16 vCPUs, summing to 8.4 min.", "r²SCAN relaxation in a fixed cell, with its SCF unconverged (80 atoms, 21 k-points, spin-polarised, cell with vacuum): 2.9 min on one H100 GPU.", "r²SCAN relaxation in a fixed cell, with its SCF unconverged (80 atoms, 21 k-points, spin-polarised, cell with vacuum): 2.3 h on 16 vCPUs (AMD EPYC).", "r²SCAN relaxation in a fixed cell, out of memory (80 atoms, 21 k-points, spin-polarised, cell with vacuum): 8 s on 32 vCPUs (AMD EPYC).", "r²SCAN relaxation in a fixed cell (20 atoms, 81 k-points, spin-polarised, cell with vacuum, 5 steps): 96 s on 4 vCPUs (AMD EPYC).", "r²SCAN relaxation in a fixed cell (100 atoms, 14 k-points, spin-polarised, cell with vacuum, 8 steps): 6.9 min on 16 vCPUs (AMD EPYC).", "r²SCAN single point, 2 runs (20 atoms, spin-polarised): 81 s (980 k-points) and 5.9 min (196 k-points, cell with vacuum) on 4 vCPUs.", "r²SCAN single point, 2 runs (spin-polarised): 2.7 min (20 atoms, 840 k-points) and 5.4 min (100 atoms, 30 k-points, cell with vacuum) on 16 vCPUs.", "Together these used 43 vCPU-hours and 2.9 min of an H100."]}}